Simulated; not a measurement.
{"formula": "Ag2SO4", "space_group": "Fddd", "property": "electric field gradients and quadrupole couplings", "method": {"name": "r²SCAN", "program": "dft", "known_error": "In our tests on 74 crystals, 83 quadrupole couplings of various elements lay typically 10% from the measured ones, and within 25% four times in five, though small ones can be far off."}, "notes": ["The gradients are for atoms at rest. Vzz is the tensor's principal value of largest size. A coupling is the size of eQVzz/h, for the isotope's tabulated quadrupole moment Q (Stone, IAEA, INDC(NDS)-0833, 2021).", "The remaining notes are on the crystal's structure and ground state.", "r²SCAN puts Cu's and Ag's filled d levels too high, so such a compound's gap is typically 0.8 to 1.5 eV too narrow, and can close."], "caution": "Some of these results are doubtful; see the notes after them.", "structure": {"origin_choice": 2, "cell": {"a": 5.574, "b": 10.954, "c": 12.542}, "sites": [["Ag", "16f", 0.125, 0.4263, 0.125], ["S", "8a", 0.125, 0.125, 0.125], ["O", "32h", 0.0267, 0.2955, 0.4436]], "relaxed_in": "r²SCAN", "starting_structure": "a measured one from the Crystallography Open Database"}, "values": {"sites": {"Ag": {"Vzz_1e21_V_per_m2": -7.06, "asymmetry": 0.09}, "S": {"Vzz_1e21_V_per_m2": -0.091, "asymmetry": 0.91, "isotope": "33S", "quadrupole_coupling_size_MHz": 0.152, "highest_NQR_line_MHz": 0.086}, "O": {"Vzz_1e21_V_per_m2": 13.8, "asymmetry": 0.22, "Vzz_axis": "towards a neighbouring S", "isotope": "17O", "quadrupole_coupling_size_MHz": 8.53, "highest_NQR_line_MHz": 2.53}}}, "ground_state": {"method": "r²SCAN", "program": "dft", "energy_above_hull_meV_per_atom": 0, "magnetic_order": "none"}, "notes_on_the_results": {"notes": ["By Löwdin's projections, O's p orbital along the axis of Vzz holds 1.45 electrons, and the two across it 1.80 each on average. These counts move charge from anions to cations, so they compare only between sites with like neighbours, and to about 0.03 electron. They can explain a change of tens of percent in a gradient, but no smaller one.", "Where the asymmetry is near 1, Vzz's sign and axis say little.", "The remaining notes are on the crystal's structure and ground state.", "Its cell's b ends 7% longer than in the measured structure from which it began, which is beyond the usual error."]}, "run_times": {"this_property": ["r²SCAN single point with electric field gradients (14 atoms, 240 k-points): 7 s on 4 vCPUs (AMD EPYC).", "r²SCAN single point (14 atoms, 240 k-points): 10 s on 4 vCPUs (AMD EPYC).", "Together these used 68 vCPU-seconds."]}}